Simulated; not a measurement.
{"formula": "ScTe", "space_group": "P6_3/mmc", "property": "electron–phonon coupling and superconductivity", "method": {"name": "Harmonic phonons and their coupling to the electrons by linear response in PBEsol, with spin–orbit coupling, and then the isotropic Eliashberg equations, with an assumed μ* of 0.13, the conventional value (arXiv:cond-mat/9604124), which we take at the phonons' root mean square energy", "program": "dft", "known_error": "In our tests on 11 heavy superconductors it gave 0.4 to 3.4 times the measured transition temperatures, and typically 0.8 times."}, "notes": ["The mesh of phonons stands for a supercell 14 Å wide. The electrons' smearing of 0.4 eV, with which the phonons were calculated, can hide a weak charge-density wave.", "Spin fluctuations are left out, and if they are strong here they would lower the transition, or remove it.", "A transition temperature of zero means that none was found down to 0.1 K.", "Our own script gets the gap at 0 K, which is Δ and not 2Δ, from the isotropic transition by Mitrović's fit, the coherence length from that gap, and the penetration depth from λ and the plasma energy, as means over directions for a crystal without defects.", "It's in PBEsol since the DFT code's linear response in r²SCAN doesn't take spin–orbit coupling."], "caution": "Some of these results are doubtful; see the notes after them.", "structure": {"cell": {"a": 4.116, "c": 6.902}, "sites": [["Sc", "2a", 0, 0, 0], ["Te", "2c", "1/3", "2/3", 0.25]], "relaxed_in": "r²SCAN+rVV10", "starting_structure": "a calculated one from the Materials Project"}, "values": {"electron_phonon_coupling_lambda": 0.37, "lambda_by_the_element_that_moves": {"Sc": 0.17, "Te": 0.2}, "three_lowest_branches_share_of_lambda_percent": 46, "most_strongly_coupled_share_of_the_zone_that_gives_half_of_lambda_percent": 33, "superconducting_temperature_K": 0.11, "superconducting_temperature_at_other_mu_star_K": {"0.10": 0.32, "0.16": 0}, "superconducting_temperature_anisotropic_K": 0.12, "superconducting_temperature_by_mcmillans_formula_K": 0.13, "superconducting_temperature_by_allen_and_dynes_formula_K": 0.14, "superconducting_gap_meV": 0.017, "london_penetration_depth_nm": 72, "coherence_length_nm": 3200, "sommerfeld_coefficient_with_phonon_enhancement_mJ_per_K2_per_mol_of_formula_units": 5.2, "states_of_both_spins_at_fermi_level_per_eV_per_atom": 0.8, "plasma_energy_eV": 3.2, "root_mean_square_fermi_speed_1e6_m_per_s": 0.35, "coupling_weighted_logarithmic_mean_phonon_energy_meV": 13, "coupling_weighted_root_mean_square_phonon_energy_meV": 17, "lambda_times_mean_square_phonon_energy_meV2": 110, "phonon_energy_below_which_half_of_lambda_lies_meV": 13, "highest_phonon_energy_meV": 29}, "ground_state": {"method": "r²SCAN+rVV10", "program": "dft", "energy_above_hull_meV_per_atom": 0, "magnetic_order": "none"}, "notes_on_the_results": {"notes": ["The values aren't for the structure given, but for the one to which it relaxes again in PBEsol without dispersion forces or spin–orbit coupling, where its volume is 3.1% smaller and its cell's proportions change by 3%.", "The anisotropic transition temperature is from equations that let the gap vary over the Fermi surface, and follow the density of states away from the Fermi level. At a quarter of that temperature, the middle 90% of the states at the Fermi level have gaps of 0.016 to 0.023 meV, a spread of 38% of their mean. With a transition under 1 K, that spread is unsure, and isn't among the values.", "With an eighth of the points on the mesh for the Fermi surface, λ comes out 4% lower, and the transition 0.1 K lower. The full mesh's density of states is within 3% of the converged one. There were 2 runs, in which the phonons' mesh, the k-points and the Fermi surface's mesh stood for supercells of the following widths. At 12, 36 and 97 Å, the softest phonons depended much on their interpolation, and λ was 0.37. The run at 14, 42 and 111 Å gave this result.", "The remaining notes are on the crystal's structure and ground state.", "Another structure of this formula, a measured one (COD 2018282) in space group P6_3/mmc too but with its atoms arranged differently, lies 17 meV per atom above the crystal."]}, "run_times": {"this_property": ["PBEsol single point (4 atoms, 144 k-points): 5 s on 4 vCPUs (AMD EPYC).", "PBEsol relaxation, 2 runs (4 atoms): 11 s (486 k-points, 9 steps) and 15 s (2,890 k-points, 6 steps) on 4 vCPUs (AMD EPYC).", "PBEsol+SOC DFPT electron–phonon coupling with its ground state, Boltzmann resistivity and Eliashberg equations, 2 runs (4 atoms): 29 min (486 k-points, 18-point q-mesh, 9,216-point fine k- and q-mesh) and 32 min (864 k-points, 32-point q-mesh, 16,384-point fine k- and q-mesh) on 60 vCPUs.", "Together these used 61 vCPU-hours."]}}